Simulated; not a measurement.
{"material": "amorphous Sc₂Zr₂O₇ on monolayer WSe₂", "family": "amorphous insulators on monolayer channels", "design": {"channel": "WSe2", "host": "Sc", "guest": "Zr", "share": 0.5, "nitrogen": 0}, "what": "one cell of amorphous Sc₂Zr₂O₇", "formula": "Sc18Zr18O63", "method": "Quenched from the melt with the learned potential PET-MAD, which also gave the vibrations, and relaxed with its cell in r²SCAN (our DFT code). The gap with vibrations is from one snapshot, so its difference from the gap at rest is noisy. A gap is at Γ. It passes over one filled level for every 20 anions, and up to as many empty ones that are spread over fewer than ten atoms. The optical permittivity is from r²SCAN in VASP.", "check_against_measurements": {"summary": "This method failed its check, against 20 barriers for holes by photoemission on MoS₂ and WS₂ of one or more layers. A change of insulator was 1.31 eV off (root mean square), where 0.5 was allowed and predicting no change gives 1.28. The values were 1.0 eV off, and the worst, one each of TiO₂ and ZnO, 2.5 eV. Three changes of channel on silica were 0.95 eV off, against 0.57. Six conduction edges by internal photoemission were from 0.4 eV too low to 1.4 eV too high. These figures are from before hydrogen was tethered to the anions in the melt. The channel's gap, which the barrier for electrons subtracts, is unchecked, as are the density, the permittivity and the bonds.", "properties": {}}, "caveats": ["By our own rule, a cell is partly crystallised if its cations' strongest Bragg peak is over half a perfect crystal's. Glassy ones have 0.15 to 0.4 of it, and some lie between.", "The hybrid's gaps of these glasses can miss those of real films by about 2 eV either way. Silica's is 9.9 eV against a measured 8.9 (Afanas'ev and Stesmans, 2000)."], "quench_ps": 13.8, "partly_crystallised": false, "density_g_cm3": 4.335, "optical_permittivity_zz": 4.224, "gap_ev": {"r2scan": 4.306, "hse06": 5.425, "dielectric_dependent_pbe0": 6.062, "dielectric_dependent_pbe0_with_vibrations": 5.786}, "cations": {"Sc": {"anions_around": 6.167, "median_bond_angstrom": 2.109}, "Zr": {"anions_around": 6.167, "median_bond_angstrom": 2.114}}, "largest_force_left_ev_angstrom": 0.028, "structure_from_learned_potential": {"lattice_angstrom": [[10.971, 0.0, 0.0], [0.0, 10.971, 0.0], [0.0, 0.0, 10.971]], "sites_fractional": [["Sc", 0.6383, 0.1144, 0.6237], ["O", 0.9799, 0.3368, 0.3837], ["O", 0.4504, 0.1484, 0.0629], ["Zr", 0.7543, 0.6117, 0.9757], ["Sc", 0.0714, 0.1404, 0.9607], ["Zr", 0.1993, 0.3986, 0.7501], ["Zr", 0.8672, 0.9458, 0.5072], ["Sc", 0.7241, 0.4578, 0.6477], ["O", 0.499, 0.3453, 0.9517], ["O", 0.3121, 0.2453, 0.8109], ["O", 0.8914, 0.9852, 0.8631], ["Zr", 0.2928, 0.0909, 0.6936], ["O", 0.0885, 0.7507, 0.6932], ["O", 0.6611, 0.948, 0.521], ["O", 0.0177, 0.763, 0.1243], ["Zr", 0.5952, 0.25, 0.0963], ["Zr", 0.3605, 0.2568, 0.4407], ["O", 0.4828, 0.6677, 0.1783], ["Sc", 0.4567, 0.6465, 0.806], ["Zr", 0.8964, 0.4265, 0.239], ["O", 0.8281, 0.112, 0.6466], ["O", 0.5418, 0.1812, 0.4767], ["O", 0.8822, 0.7294, 0.8902], ["O", 0.7058, 0.819, 0.9885], ["Zr", 0.0471, 0.928, 0.7503], ["Sc", 0.8191, 0.1026, 0.21], ["O", 0.5928, 0.7733, 0.7293], ["O", 0.5442, 0.4803, 0.6772], ["Zr", 0.7876, 0.1564, 0.8416], ["Sc", 0.93, 0.2226, 0.5266], ["Sc", 0.4491, 0.5345, 0.0448], ["O", 0.5826, 0.5858, 0.927], ["O", 0.8109, 0.5175, 0.8023], ["O", 0.0951, 0.8843, 0.9363], ["Sc", 0.3169, 0.2714, 0.9952], ["Sc", 0.8225, 0.6448, 0.4353], ["O", 0.4497, 0.6402, 0.4138], ["Sc", 0.9864, 0.4152, 0.9477], ["O", 0.1273, 0.0899, 0.7926], ["O", 0.4955, 0.9149, 0.2186], ["Sc", 0.2021, 0.7667, 0.0374], ["O", 0.2565, 0.1404, 0.5296], ["O", 0.2143, 0.1399, 0.0697], ["O", 0.2053, 0.779, 0.4111], ["O", 0.8592, 0.8251, 0.6688], ["Zr", 0.947, 0.6356, 0.7346], ["Zr", 0.1918, 0.4719, 0.2234], ["O", 0.9619, 0.0581, 0.0937], ["O", 0.2111, 0.5579, 0.5849], ["O", 0.3516, 0.4852, 0.8114], ["O", 0.5101, 0.4084, 0.4107], ["O", 0.405, 0.6917, 0.6321], ["Zr", 0.5636, 0.771, 0.5342], ["O", 0.3178, 0.4184, 0.1095], ["O", 0.6594, 0.0227, 0.7913], ["Zr", 0.7312, 0.8618, 0.8039], ["Sc", 0.404, 0.5155, 0.5489], ["O", 0.0239, 0.9943, 0.5773], ["O", 0.2224, 0.6471, 0.2026], ["O", 0.7926, 0.9196, 0.187], ["O", 0.6261, 0.1408, 0.2573], ["O", 0.0525, 0.4038, 0.1316], ["O", 0.7649, 0.3154, 0.5286], ["O", 0.2424, 0.3982, 0.3836], ["O", 0.6601, 0.7453, 0.3571], ["O", 0.4715, 0.1369, 0.7009], ["Zr", 0.2389, 0.7568, 0.5855], ["O", 0.3493, 0.6864, 0.9521], ["Sc", 0.067, 0.7411, 0.2971], ["Sc", 0.6627, 0.2968, 0.38], ["O", 0.0671, 0.525, 0.8185], ["Sc", 0.3393, 0.0401, 0.1571], ["O", 0.2612, 0.8754, 0.1656], ["Sc", 0.074, 0.4601, 0.4914], ["O", 0.6696, 0.2773, 0.7528], ["O", 0.9201, 0.5539, 0.5704], ["O", 0.0155, 0.5673, 0.3297], ["Zr", 0.5808, 0.5604, 0.3006], ["O", 0.7169, 0.6437, 0.1548], ["O", 0.7847, 0.2875, 0.2217], ["Zr", 0.9212, 0.8881, 0.0348], ["O", 0.8646, 0.0938, 0.3934], ["O", 0.7244, 0.1543, 0.0159], ["O", 0.2544, 0.9109, 0.6908], ["O", 0.1456, 0.3272, 0.921], ["O", 0.8479, 0.4754, 0.0539], ["O", 0.6867, 0.6225, 0.5527], ["O", 0.7545, 0.4945, 0.3464], ["Sc", 0.524, 0.0235, 0.3722], ["O", 0.5664, 0.426, 0.17], ["O", 0.9297, 0.2518, 0.8987], ["Sc", 0.3648, 0.776, 0.2936], ["O", 0.3513, 0.3487, 0.6101], ["O", 0.3723, 0.1216, 0.3141], ["Zr", 0.4828, 0.3244, 0.7661], ["O", 0.0678, 0.3327, 0.622], ["O", 0.9229, 0.7999, 0.4052], ["Zr", 0.6452, 0.8133, 0.1716], ["O", 0.4326, 0.8766, 0.452]]}, "structure_after_r2scan": {"lattice_angstrom": [[11.043, 0.15, -0.044], [0.15, 10.922, 0.018], [-0.044, 0.018, 10.988]], "sites_fractional": [["Sc", 0.6378, 0.1143, 0.6247], ["O", 0.9828, 0.3334, 0.3848], ["O", 0.4513, 0.1467, 0.0636], ["Zr", 0.7461, 0.6092, 0.9736], ["Sc", 0.0739, 0.1482, 0.9641], ["Zr", 0.1983, 0.4055, 0.749], ["Zr", 0.8637, 0.9443, 0.5124], ["Sc", 0.7204, 0.456, 0.648], ["O", 0.4953, 0.3426, 0.952], ["O", 0.3119, 0.2483, 0.8086], ["O", 0.8934, 0.9835, 0.8616], ["Zr", 0.2951, 0.0911, 0.6958], ["O", 0.0842, 0.7523, 0.6983], ["O", 0.6614, 0.9486, 0.5214], ["O", 0.0261, 0.7637, 0.1284], ["Zr", 0.5939, 0.2478, 0.0953], ["Zr", 0.3638, 0.2566, 0.4434], ["O", 0.4823, 0.6682, 0.1794], ["Sc", 0.4564, 0.646, 0.8065], ["Zr", 0.898, 0.4235, 0.2364], ["O", 0.8256, 0.1113, 0.6461], ["O", 0.5469, 0.1822, 0.4745], ["O", 0.8718, 0.7348, 0.8994], ["O", 0.6663, 0.8048, 0.9778], ["Zr", 0.0549, 0.9327, 0.7547], ["Sc", 0.8212, 0.0984, 0.2083], ["O", 0.5895, 0.7734, 0.7264], ["O", 0.5418, 0.4823, 0.6786], ["Zr", 0.79, 0.1565, 0.8405], ["Sc", 0.9321, 0.2203, 0.5248], ["Sc", 0.4474, 0.5335, 0.0476], ["O", 0.5782, 0.5722, 0.9257], ["O", 0.8075, 0.5243, 0.7993], ["O", 0.1006, 0.8804, 0.938], ["Sc", 0.3171, 0.2726, 0.9941], ["Sc", 0.8209, 0.6455, 0.4337], ["O", 0.4531, 0.6435, 0.4147], ["Sc", 0.9859, 0.4187, 0.9448], ["O", 0.1325, 0.0918, 0.7984], ["O", 0.496, 0.9164, 0.2184], ["Sc", 0.2076, 0.7639, 0.0447], ["O", 0.2593, 0.1427, 0.5326], ["O", 0.217, 0.1426, 0.0705], ["O", 0.2067, 0.779, 0.4145], ["O", 0.8482, 0.816, 0.6679], ["Zr", 0.9384, 0.6429, 0.7328], ["Zr", 0.1908, 0.4713, 0.2236], ["O", 0.9671, 0.0596, 0.0943], ["O", 0.2093, 0.556, 0.5867], ["O", 0.3503, 0.4872, 0.8097], ["O", 0.5147, 0.4112, 0.4117], ["O", 0.4017, 0.6921, 0.6313], ["Zr", 0.5623, 0.7708, 0.5336], ["O", 0.3165, 0.4192, 0.1089], ["O", 0.6601, 0.0253, 0.7947], ["Zr", 0.7234, 0.8594, 0.8078], ["Sc", 0.4066, 0.5167, 0.5467], ["O", 0.02, 0.9927, 0.5823], ["O", 0.2254, 0.6466, 0.207], ["O", 0.7916, 0.9165, 0.1657], ["O", 0.6309, 0.1386, 0.2551], ["O", 0.0534, 0.4041, 0.1302], ["O", 0.7685, 0.3182, 0.5263], ["O", 0.2443, 0.3978, 0.3838], ["O", 0.661, 0.7466, 0.3561], ["O", 0.4715, 0.1361, 0.6992], ["Zr", 0.232, 0.7531, 0.5899], ["O", 0.3509, 0.6825, 0.9556], ["Sc", 0.0677, 0.7399, 0.3026], ["Sc", 0.6656, 0.2962, 0.3777], ["O", 0.0628, 0.5289, 0.817], ["Sc", 0.3428, 0.0415, 0.1592], ["O", 0.2655, 0.877, 0.1672], ["Sc", 0.0733, 0.4586, 0.4912], ["O", 0.6682, 0.2779, 0.7507], ["O", 0.9233, 0.5581, 0.57], ["O", 0.0174, 0.5649, 0.328], ["Zr", 0.5833, 0.5621, 0.3012], ["O", 0.7143, 0.642, 0.1529], ["O", 0.7904, 0.284, 0.2227], ["Zr", 0.9341, 0.8895, 0.0328], ["O", 0.8634, 0.0896, 0.3936], ["O", 0.7264, 0.1571, 0.0137], ["O", 0.2517, 0.9102, 0.6921], ["O", 0.1451, 0.3293, 0.9202], ["O", 0.8469, 0.4744, 0.0524], ["O", 0.6842, 0.6176, 0.5488], ["O", 0.7592, 0.4961, 0.3429], ["Sc", 0.5304, 0.0237, 0.3708], ["O", 0.5686, 0.4227, 0.1731], ["O", 0.928, 0.2547, 0.8975], ["Sc", 0.367, 0.7788, 0.297], ["O", 0.3561, 0.3512, 0.609], ["O", 0.3763, 0.1244, 0.3153], ["Zr", 0.481, 0.326, 0.7662], ["O", 0.0691, 0.3324, 0.6228], ["O", 0.9219, 0.8001, 0.4072], ["Zr", 0.6424, 0.8127, 0.1633], ["O", 0.4365, 0.8814, 0.4485]]}, "run_times": ["r²SCAN and HSE06 on the channel in our DFT code, 2 runs (3 to 12 atoms): 24 to 45 s each on 16 vCPUs (AMD EPYC, Intel Xeon).", "melt, quench and vibrations of the glass with PET-MAD, 6 runs (99 atoms): 992 to 1,340 s each on 4 vCPUs (Intel Xeon).", "r²SCAN relaxation of the glass in our DFT code, 6 runs (99 atoms): 78 to 622 s each on 16 vCPUs (AMD EPYC, Intel Xeon).", "levels of the glass in our DFT code, once with HSE06 and twice with dielectric-dependent PBE0, 6 runs (99 atoms): 232 to 508 s each on 16 vCPUs (AMD EPYC, Intel Xeon).", "melt and quench of the film with PET-MAD, 16 runs (133 atoms): 1,274 to 2,651 s each on 4 vCPUs (AMD EPYC, Intel Xeon).", "relaxation of the sheet on the film with PET-MAD and D3, 16 runs (169 atoms): 392 to 756 s each on 4 vCPUs (AMD EPYC, Intel Xeon).", "r²SCAN+rVV10 relaxation of the stack in our DFT code, 16 runs (169 atoms): 79 to 287 s each on 16 vCPUs (AMD EPYC, Intel Xeon)."]}